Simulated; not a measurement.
{"formula": "Cu3B7O13I", "space_group": "F-43c", "property": "relaxed structure and formation energy", "method": {"name": "r²SCAN", "program": "dft", "known_error": "On oxides and halides in our tests, it missed measured formation enthalpies by 0.07 eV per atom and volumes by 1% on average. Its competing phases and elements may have used any of our builds. Put on one zero, their energies agreed within 0.13 meV per atom in nine of ten, but about one magnetic run in fifty ended in another state."}, "notes": ["A learned potential took the relaxation's first steps, and DFT finished it. No distortion of lower symmetry was looked for, except any that an order of spins or orbitals brings, so the crystal may be unstable against one.", "The values with spin–orbit coupling rest on a further run, with no atom moved and the spins started along c. All the others leave it out.", "The hull is built from a list of measured and predicted phases of these elements, in the same method. Most of those were relaxed by a learned potential and then loosely by DFT, which in a few left the potential's cell as it was.", "In our tests the cohesive energies of 22 transition metals missed by 0.4 eV per atom on average, and a compound carries its elements' errors in proportion.", "A label such as B1 counts that element's sites, in the structure's order.", "Our list of phases has no other structure of this formula, so none was compared.", "r²SCAN binds monovalent Cu in halides too weakly against divalent Cu and the metal, by 0.3 to 0.5 eV for each Cu atom in our tests against measurement. So it makes the real CuCl, CuBr and CuI unstable, and halides with less Cu too stable.", "Its band edges weren't searched for again with spin–orbit coupling, so its gap with that may be too wide. Its two gaps alone don't show whether spin–orbit coupling has inverted the bands.", "With spin–orbit coupling a gap in r²SCAN is usually too narrow, unless the bands are inverted, so it needn't be nearer the real one than the gap without.", "r²SCAN can choose the wrong magnetic order, or give one to a crystal that really has none."], "caution": "Some of these results are doubtful; see the notes after them.", "values": {"formation_energy_eV_per_atom": -2.052, "energy_above_hull_meV_per_atom": 14, "cohesive_energy_eV_per_atom": 5.94, "band_gap_eV": 0.39, "gap_is_direct": false, "least_direct_gap_eV": 0.44, "density_g_per_cm3": 4.61, "volume_Å3_per_atom": 9.03, "magnetic_order": "antiferromagnetic", "kind_of_order_is_decided_in_this_method": true, "net_moment_μB_per_formula_unit": 0.0, "formation_energy_with_spin_orbit_eV_per_atom": -2.051, "band_gap_with_spin_orbit_eV": 0.22, "dimensions_of_bonding": 3, "is_polar": false, "nearest_neighbours_Å": {"B–O": 1.43, "Cu–O": 2.02, "Cu–I": 3.0}, "neighbours": {"Cu": "4 O at 2.02 Å and 2 I at 3.00 Å [CuO₄I₂ octahedron, angles 84 to 96°]", "B1": "4 O at 1.47 Å", "B2": "4 O (3 at 1.43 and 1 at 1.68 Å)", "O1": "4 B at 1.68 Å", "O2": "2 B at 1.43 and 1.47 Å (116° apart) and 1 Cu at 2.02 Å", "I": "6 Cu at 3.00 Å"}, "shortest_distances_of_other_pairs_Å": {"Cu–B": 3.0}, "lowest_mixture_of_other_formulas": [{"formula": "CuB2O4", "space_group": "I-42d", "share_of_atoms": 0.729, "formation_energy_eV_per_atom": -2.092, "structure_is_from": "the Materials Project"}, {"formula": "B2O3", "space_group": "P3_121", "share_of_atoms": 0.208, "formation_energy_eV_per_atom": -2.544, "structure_is_from": "the Materials Project"}, {"formula": "Cu3I4", "space_group": "P-43m", "share_of_atoms": 0.049, "formation_energy_eV_per_atom": -0.24, "structure_is_from": "OQMD"}, {"formula": "I2", "share_of_atoms": 0.014}], "energy_above_that_mixture_meV_per_atom": 14}, "measured": ["Measured at an unlisted temperature: a = 12.020 Å (Acta Crystallographica C 41, 1694, 1985; COD 2018882). The relaxed volume is 0.2% smaller. In the measured cell, the relaxed fractional coordinates put every atom within 0.02 Å of its measured place.", "Measured: density 4.608 g/cm³ (cubic boracite, X-ray density, X-ray diffraction).", "Measured: volume 9.05 Å³/atom (diffraction)."], "structure": {"cell": {"a": 12.013}, "sites": [["Cu", "24c", 0, 0.25, 0.25], ["B", "24d", 0.25, 0, 0], ["B", "32e", 0.0807, 0.0807, 0.0807], ["O", "8a", 0, 0, 0], ["O", "96h", 0.0175, 0.0984, 0.18], ["I", "8b", 0.25, 0.25, 0.25]], "relaxed_in": "r²SCAN", "before_relaxation": {"source": "a measured one from the Crystallography Open Database", "space_group": "F-43c", "cell": {"a": 12.02}, "sites": [["Cu", "24c", 0, 0.25, 0.25], ["B", "24d", 0.25, 0, 0], ["B", "32e", 0.0813, 0.0813, 0.0813], ["O", "8a", 0, 0, 0], ["O", "96h", 0.0182, 0.0991, 0.1807], ["I", "8b", 0.25, 0.25, 0.25]]}}, "notes_on_the_results": {"notes": ["Through its 4 O and 2 I, Cu shares corners with 10 Cu (Cu–I–Cu 90 to 180°) and 8 B. Through its 4 O, B1 shares corners with 4 Cu and 4 B (B–O–B 116°). Through its 4 O, B2 shares corners with 3 Cu and 6 B (B–O–B 109 to 116°).", "The formation energy is relative to fcc Cu, α-rhombohedral B, O₂ molecules and solid I₂.", "The relaxed crystal is itself among the listed phases, one from the Materials Project, and the Materials Project or the COD lists a sample in its space group.", "The band gap is indirect, from Γ to X. The least direct gap lies at Γ.", "Without a U, the gap in r²SCAN of a compound with moments on an open d shell can be several times too narrow."]}, "run_times": {"relaxation_and_ground_state": ["The learned potential PET-MAD, first guess at the structure, which DFT may not use (48 atoms): 16 s on 4 vCPUs (AMD EPYC).", "r²SCAN single point, 2 runs (48 atoms): 22 s (4×4×4 k-mesh, light settings) and 31 s (3×3×3 k-mesh, spin-polarised) on 4 vCPUs (AMD EPYC).", "r²SCAN single point, 13 runs (spin-polarised): from 16 s (48 atoms, 4×4×4 k-mesh, light settings) to 2.1 min (48 atoms, 6×6×6 k-mesh) on 16 vCPUs (AMD EPYC), summing to 8.2 min.", "r²SCAN relaxation (48 atoms, 5×5×5 k-mesh, spin-polarised, 6 steps): 39 s on 16 vCPUs (AMD EPYC).", "r²SCAN single point with band energies, 3 runs (48 atoms, spin-polarised): from 21 s (3×3×3 k-mesh, bands at 12 k-points) to 2.0 min (5×5×5 k-mesh, bands at 81 k-points) on 16 vCPUs (AMD EPYC), summing to 3.7 min.", "r²SCAN+SOC single point with band energies (48 atoms, 3×3×3 k-mesh, bands at 12 k-points): 1.7 min on 16 vCPUs (AMD EPYC).", "Together these used 3.9 vCPU-hours."]}}